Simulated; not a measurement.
{"formula": "LaPd5Sn2", "space_group": "Immm", "property": "Mössbauer parameters", "of": {"nucleus": "119Sn"}, "method": {"name": "r²SCAN", "program": "dft", "known_error": "In our tests its isomer shifts missed 27 measured ones by 0.12 mm/s on average, and its splittings were typically a quarter off, and too large for tin(II)."}, "notes": ["The parameters are for atoms at rest. Velocities are for the γ ray of 23.87 keV. The splitting has the sign of eQVzz, for the excited level's tabulated quadrupole moment Q of −132 mb (Stone, IAEA, INDC(NDS)-0833, 2021).", "The isomer shift is against CaSnO₃ or SnO₂, from the density at the nucleus by a straight line that is fitted to the measured shifts of 27 sites. How well it ranks similar crystals hasn't been tested.", "Spin–orbit coupling is left out, which can move the gradients at and beside Sn. In our tests it moved some heavy elements' by next to nothing, and Bi's in Bi₂Se₃ by over half."], "values": {"sites": {"Sn": {"isomer_shift_mm_per_s": 1.8, "quadrupole_splitting_mm_per_s": 1.99, "Vzz_1e21_V_per_m2": -24.0, "asymmetry": 0.1, "Vzz_axis": "along c (towards a neighbouring Pd)"}}}, "structure": {"cell": {"a": 4.317, "b": 5.82, "c": 12.571}, "sites": [["La", "2a", 0, 0, 0], ["Pd", "2d", 0.5, 0, 0.5], ["Pd", "8l", 0, 0.2345, 0.3833], ["Sn", "4j", 0.5, 0, 0.2859]], "relaxed_in": "r²SCAN", "starting_structure": "a calculated one from the Alexandria database"}, "ground_state": {"method": "r²SCAN", "program": "dft", "energy_above_hull_meV_per_atom": 79, "magnetic_order": "none"}, "notes_on_the_results": {"notes": ["By Löwdin's projections, Sn's valence shell holds 1.44 s and 2.63 p electrons, of which the p orbital along the axis of Vzz holds 1.06 electrons, and the two across it 0.78 each on average. These counts move charge from anions to cations, so they compare only between sites with like neighbours, and to about 0.03 electron. In our tests such counts followed large changes of a gradient, but not always those of about 10%. In a few test crystals an s electron was worth about +3.6 mm/s of shift, and a p electron −0.4."]}, "run_times": {"this_property": ["r²SCAN single point with electric field gradients, 2 runs (8 atoms): 13 s (1,125 k-points) and 33 s (2,560 k-points) on 16 vCPUs (AMD EPYC).", "r²SCAN single point (8 atoms, 576 k-points): 35 s on 4 vCPUs (AMD EPYC).", "Together these used 15 vCPU-minutes."]}}